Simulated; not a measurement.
{"formula": "CsI", "space_group": "Pm-3m", "property": "the optical frequencies, with the atoms that move in each", "method": {"name": "lattice dynamics at Γ, starting from the crystal as relaxed in MS2", "program": "VASP 6.6.1", "run_in": "MS2", "as_run": ["VASP calculated the vibrations at Γ from displacements in MS2, for the relaxed crystal."], "in_general": "The harmonic frequencies at the zone centre of the primitive cell are calculated in the ground state's own method and magnetic order, for a metal or an insulator. They leave out the longitudinal shift, anharmonicity and the rest of the zone, so they can't show that a crystal is stable. Against 15 or more crystals' measurements, r²SCAN's and HSE06's highest frequency was typically 2 or 3% off, more if soft. Our DFT code gives the force constants, or VASP the forces on displaced atoms, from which our own scripts take them. The scripts impose the crystal's symmetry and the acoustic sum rule, and find the modes."}, "notes": ["VASP calculated the vibrations at Γ from displacements in MS2, for the relaxed crystal."], "values": {"lowest_optical_vibration_at_Γ_in_cm⁻¹": 55, "highest_vibration_at_Γ_without_the_longitudinal_shift_in_cm⁻¹": 55}, "structure": {"cell": {"a": 4.606}, "sites": [["Cs", "1a", 0, 0, 0], ["I", "1b", 0.5, 0.5, 0.5]], "relaxed_in": "MS2", "starting_structure": "a measured one from the Crystallography Open Database"}, "notes_on_the_results": {"notes": ["Optical vibrations at Γ in cm⁻¹: 55 (×3). Its kinetic energy is 51% I and 49% Cs. In a polar crystal these are the transverse frequencies.", "Each element's frequency in cm⁻¹, if one of its atoms moved in every primitive cell, all in step, with the other atoms held, as a root mean square over sites and directions: Cs 38 and I 39. The root mean square of all the frequencies at Γ, with the three acoustic ones as zero, is 39 cm⁻¹."]}, "run_times": {"this_calculation": ["VASP, MS2 forces in one displaced cell for Γ phonons, 2 runs (2 atoms, 5×5×5 k-mesh): 18 to 23 s each on 16 vCPUs (AMD EPYC)."]}}